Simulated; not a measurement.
{"material": "amorphous SiO₂/largely crystalline HfO₂ with an oxide layer of 50% Pa and 50% Ti, at 3.6×10¹⁴ cations/cm²", "family": "thinner and thicker dipole layers between amorphous silica and largely crystalline hafnia", "design": {"dopant": "Pa", "codopant": "Ti", "share": 50, "cations": 4}, "added_cations_1e14_per_cm2": {"Pa": 1.81, "Ti": 1.81}, "method": "Learned potentials made this structure. NEP89 quenched the two films, and PET-MAD relaxed them, and then, with every mass set to 25 u, melted the middle of the stack at 5000 K, held it at 3200 K for 4.5 ps, cooled it to 1400 K in 9 ps and then to 100 K, and relaxed it. r²SCAN at 500 eV (PAW, Γ point, dipole correction) then relaxed it for up to 12 steps, towards 0.12 eV/Å. Atoms tagged 0 stayed where the potentials put them, and those tagged 2 moved as one body. The undoped stacks' and crystalline oxides' values were calculated beforehand in the DFT code, with the same PAW files. A threshold shift is the vacuum step of a blank, which is the same stack with a layer of HfO₂, less this stack's. The blank's layer has as many cations as this one. What HSE06 adds to the blank is taken from a blank with eight. No cell was tested for whether bonds still join the silica to the hafnia.", "check_against_measurements": "At this dose the method failed its check. With La, Al and Y, mean shifts from the blank were 0.165 V off, where predicting no shift gives 0.166, though the three came out in the measured order. From the stack with no layer, which wasn't the check's zero, they were 0.05 V off. The measured values were interpolated or scaled from other doses, and the other elements and quantities are unchecked at this one. No measured shift was compared for Pa. Measured with Ti alone, in other stacks: about +0.25 V for 1 nm of its oxide (Maeng et al., Applied Physics Letters 96, 082905, 2010).", "limits": "There is no silicon channel, gate metal or fixed charge, and the layer was put at the interface by hand. The potentials have no explicit long-range electrostatics. PET-MAD's energies favour large dipoles more than r²SCAN's do, so it probably exaggerates differences between layers. The slab's free faces can set its gap. The melt's height is fixed by an assumed volume for each oxide, which the added thickness mostly repeats.", "note": "This is one small glass. Its step scatters from glass to glass by 0.6 to 1.2 V, depending on the layer, so only the mean of many is a prediction. A state's shares are as the DFT code divides it among the atoms, and another division would give other shares.", "zero_of_the_shifts": "The blank only adds HfO₂ to HfO₂, which should shift nothing, yet its vacuum step lies 0.21 ± 0.05 V from that of the stack with no layer, for an unknown cause. So the zero of these shifts is unsure by about that much, and those from the blank were mostly more negative than the measured ones. This layer's mean shift is negative from the blank and positive from the stack with no layer, so the calculation doesn't show which way it moves a threshold.", "threshold_shift_of_all_cells_V": {"mean": -0.113, "standard_error": 0.058, "cells": 128, "mean_from_the_stack_with_no_layer": 0.1}, "r2SCAN": {"vacuum_step_hafnia_less_silica_eV": -1.199, "slab_gap_eV": 2.472, "highest_filled_state_shares": {"Si": 0.0, "O": 0.94, "Hf": 0.05, "Pa": 0.0, "Ti": 0.0}, "lowest_empty_state_shares": {"Si": 0.0, "O": 0.09, "Hf": 0.0, "Pa": 0.9, "Ti": 0.0}, "threshold_shift_V": -0.544, "largest_force_left_eV_per_angstrom": 0.086, "dopants": {"Pa": {"effective_coordination_number": 4.61, "oxygen_bond_angstrom": 2.114, "share_of_its_oxygens_on_Si": 0.6, "share_of_its_oxygens_on_Hf": 0.4}, "Ti": {"effective_coordination_number": 4.21, "oxygen_bond_angstrom": 1.878, "share_of_its_oxygens_on_Si": 0.2, "share_of_its_oxygens_on_Hf": 0.9}}, "Si_O_Si_bridges": 41, "oxygens_on_one_Si": 14, "O_O_bonds": 0}, "structure_from_the_learned_potentials": {"cell_angstrom": [10.5, 10.5, 28.0], "elements": "Si O O O O O O Si O Si O O Si O Si Si O O O O O O O Si O Si Si Si O Si O O Si O Si O O O Si Si O O O O O O Si Si O O O O O O Si Si O O O O O Si Si O O O O Si O Si O Si O Hf Hf O Hf Hf Hf O O Hf Hf O O Hf Hf O Hf O O O O O O O Hf O Hf Hf O O O Hf O O O O O O Hf O O Hf O O O Hf O O O Hf O O O Hf O Hf O O O O O O O Hf Hf O Hf Hf O O O O O Pa Ti O O O O O Ti Pa O O O", "tags": "0001010101010001011001101010100111000001011010011110001100101100101111101222212122212212112121222111122122112211111112222221122111212121122121111111111111111", "positions_angstrom": [[4.192, 7.309, 6.348], [10.113, 2.678, 7.024], [5.676, 0.878, 5.226], [3.635, 8.031, 11.841], [7.445, 2.252, 6.732], [0.074, 1.159, 13.207], [2.158, 2.069, 6.503], [4.902, 9.03, 11.631], [2.629, 6.923, 6.121], [0.841, 4.34, 14.305], [1.363, 6.406, 8.449], [2.051, 6.17, 10.941], [7.486, 5.762, 8.683], [6.693, 7.176, 8.57], [5.198, 10.013, 6.046], [8.062, 0.381, 9.838], [8.448, 8.192, 6.482], [7.604, 5.198, 10.156], [8.372, 7.636, 11.035], [10.499, 6.681, 6.081], [5.989, 3.708, 5.359], [4.265, 5.564, 12.481], [0.301, 8.172, 10.277], [3.377, 1.341, 7.299], [9.941, 8.731, 12.793], [1.363, 6.176, 6.821], [5.779, 8.83, 14.498], [5.959, 2.256, 6.109], [4.501, 0.088, 11.654], [1.162, 3.162, 7.185], [6.44, 9.789, 7.067], [7.786, 5.635, 12.572], [0.794, 6.614, 10.009], [9.022, 10.293, 11.027], [8.837, 1.728, 7.329], [5.156, 6.067, 5.989], [8.263, 9.516, 8.885], [6.666, 4.734, 7.729], [5.213, 7.354, 9.187], [8.595, 4.61, 15.258], [4.788, 8.552, 5.442], [2.523, 1.184, 13.848], [4.539, 6.192, 10.055], [4.737, 2.256, 7.209], [6.624, 0.963, 10.415], [1.644, 3.34, 8.74], [6.424, 5.077, 6.135], [5.281, 1.486, 11.279], [2.525, 1.84, 16.982], [1.733, 1.834, 11.167], [9.779, 4.839, 14.2], [8.926, 6.031, 7.999], [8.643, 1.626, 8.937], [3.774, 10.405, 6.715], [1.44, 1.917, 12.789], [8.546, 6.027, 11.199], [4.245, 7.67, 7.946], [7.83, 5.786, 5.634], [5.453, 8.644, 10.164], [1.404, 4.589, 6.498], [7.525, 5.817, 15.234], [9.56, 8.74, 11.218], [8.938, 6.659, 6.489], [8.978, 0.225, 6.717], [2.546, 7.366, 17.143], [2.813, 1.052, 8.796], [10.08, 5.715, 10.696], [2.576, 2.267, 9.844], [4.157, 2.436, 10.467], [3.566, 6.469, 11.35], [5.992, 8.713, 12.843], [8.029, 9.513, 7.275], [9.438, 9.758, 16.908], [9.578, 1.455, 22.347], [4.33, 9.288, 21.246], [0.832, 7.849, 22.77], [6.079, 1.453, 22.347], [3.307, 5.948, 15.831], [9.578, 6.704, 22.346], [4.55, 7.036, 19.345], [2.58, 8.172, 20.953], [7.828, 9.291, 21.249], [2.58, 6.701, 22.343], [6.685, 1.223, 16.746], [0.826, 5.408, 22.712], [0.829, 4.038, 21.244], [9.392, 5.614, 18.618], [7.824, 5.411, 22.719], [2.64, 0.474, 18.625], [9.619, 1.953, 17.2], [7.83, 2.603, 22.773], [4.518, 2.121, 15.522], [6.08, 2.924, 20.958], [4.21, 9.603, 19.135], [7.83, 7.852, 22.774], [4.329, 7.849, 22.772], [7.828, 4.041, 21.247], [2.803, 9.924, 16.826], [7.881, 8.357, 17.234], [6.11, 0.238, 18.587], [7.589, 6.719, 18.351], [2.579, 2.921, 20.952], [4.327, 2.6, 22.772], [5.884, 5.527, 18.666], [7.824, 0.162, 22.722], [9.567, 0.202, 20.762], [4.724, 4.748, 14.976], [4.426, 4.166, 19.138], [0.832, 2.6, 22.771], [2.575, 0.197, 20.761], [0.881, 3.071, 17.402], [7.839, 4.266, 19.097], [0.776, 9.197, 15.144], [4.234, 3.175, 17.377], [0.901, 1.566, 18.902], [2.699, 4.429, 16.994], [7.717, 3.197, 15.114], [0.83, 9.288, 21.245], [9.578, 8.176, 20.958], [6.074, 0.201, 20.762], [0.826, 0.159, 22.714], [4.329, 4.039, 21.244], [2.576, 5.447, 20.76], [7.252, 8.629, 15.223], [4.48, 1.517, 18.561], [6.08, 6.701, 22.346], [6.073, 5.45, 20.76], [7.772, 2.842, 17.469], [7.79, 1.507, 18.994], [0.472, 4.381, 18.888], [4.33, 0.158, 22.717], [1.777, 5.622, 14.611], [6.08, 8.174, 20.958], [5.936, 9.003, 17.468], [9.567, 5.451, 20.761], [6.351, 1.671, 14.61], [9.594, 0.483, 18.649], [9.579, 2.925, 20.958], [2.579, 1.452, 22.344], [0.921, 8.586, 17.036], [4.329, 5.407, 22.716], [5.756, 2.15, 12.706], [7.94, 9.489, 19.004], [9.134, 4.5, 16.829], [0.767, 3.226, 15.453], [5.977, 5.746, 13.738], [3.335, 0.743, 15.403], [9.958, 7.235, 17.48], [6.084, 3.965, 17.224], [7.786, 0.481, 13.966], [0.896, 9.529, 18.866], [4.996, 6.454, 17.053], [4.272, 7.99, 17.953], [9.602, 10.13, 14.34], [5.033, 10.278, 14.799], [4.803, 7.522, 14.732], [1.363, 3.527, 13.0]]}, "structure_after_r2SCAN": {"cell_angstrom": [10.5, 10.5, 28.0], "elements": "Si O O O O O O Si O Si O O Si O Si Si O O O O O O O Si O Si Si Si O Si O O Si O Si O O O Si Si O O O O O O Si Si O O O O O O Si Si O O O O O Si Si O O O O Si O Si O Si O Hf Hf O Hf Hf Hf O O Hf Hf O O Hf Hf O Hf O O O O O O O Hf O Hf Hf O O O Hf O O O O O O Hf O O Hf O O O Hf O O O Hf O O O Hf O Hf O O O O O O O Hf Hf O Hf Hf O O O O O Pa Ti O O O O O Ti Pa O O O", "tags": "0001010101010001011001101010100111000001011010011110001100101100101111101222212122212212112121222111122122112211111112222221122111212121122121111111111111111", "positions_angstrom": [[4.192, 7.309, 6.348], [10.113, 2.678, 7.024], [5.676, 0.878, 5.226], [3.712, 8.161, 11.85], [7.445, 2.252, 6.732], [0.163, 1.346, 13.155], [2.158, 2.069, 6.503], [4.929, 9.191, 11.511], [2.629, 6.923, 6.121], [0.956, 4.623, 14.059], [1.363, 6.406, 8.449], [2.078, 6.324, 10.964], [7.486, 5.762, 8.683], [6.693, 7.176, 8.57], [5.198, 10.013, 6.046], [8.045, 0.389, 9.822], [8.448, 8.192, 6.482], [7.648, 5.162, 10.134], [8.353, 7.61, 10.986], [10.499, 6.681, 6.081], [5.989, 3.708, 5.359], [4.286, 5.712, 12.559], [0.264, 8.199, 10.178], [3.377, 1.341, 7.299], [9.966, 8.702, 12.699], [1.363, 6.176, 6.821], [6.005, 9.054, 14.258], [5.959, 2.256, 6.109], [4.436, 0.224, 11.513], [1.162, 3.162, 7.185], [6.44, 9.789, 7.067], [7.78, 5.595, 12.527], [0.813, 6.653, 9.997], [8.994, 10.29, 11.02], [8.837, 1.728, 7.329], [5.156, 6.067, 5.989], [8.263, 9.516, 8.885], [6.666, 4.734, 7.729], [5.213, 7.354, 9.187], [8.724, 4.93, 15.029], [4.788, 8.552, 5.442], [2.646, 1.469, 13.696], [4.57, 6.237, 10.125], [4.737, 2.256, 7.209], [6.603, 0.984, 10.343], [1.644, 3.34, 8.74], [6.424, 5.077, 6.135], [5.269, 1.593, 11.156], [2.692, 2.194, 16.747], [1.756, 1.893, 11.094], [9.908, 5.162, 13.97], [8.926, 6.031, 7.999], [8.643, 1.626, 8.937], [3.774, 10.405, 6.715], [1.495, 2.121, 12.684], [8.576, 6.008, 11.171], [4.245, 7.67, 7.946], [7.83, 5.786, 5.634], [5.424, 8.725, 10.054], [1.404, 4.589, 6.498], [7.659, 6.156, 15.099], [9.534, 8.728, 11.141], [8.938, 6.659, 6.489], [8.978, 0.225, 6.717], [2.689, 7.71, 16.943], [2.813, 1.052, 8.796], [10.124, 5.731, 10.704], [2.591, 2.317, 9.783], [4.167, 2.563, 10.351], [3.593, 6.594, 11.4], [6.141, 9.022, 12.612], [8.029, 9.513, 7.275], [9.613, 10.037, 16.632], [9.747, 1.761, 22.082], [4.499, 9.594, 20.981], [1.0, 8.155, 22.505], [6.248, 1.759, 22.082], [3.319, 6.234, 15.681], [9.747, 7.01, 22.081], [4.733, 7.316, 19.149], [2.749, 8.478, 20.688], [7.996, 9.597, 20.984], [2.748, 7.007, 22.078], [6.915, 1.466, 16.488], [0.994, 5.715, 22.448], [0.998, 4.344, 20.979], [9.55, 5.901, 18.383], [7.993, 5.717, 22.454], [2.814, 0.817, 18.378], [9.775, 2.237, 16.962], [7.999, 2.909, 22.508], [4.716, 2.321, 15.319], [6.248, 3.23, 20.693], [4.361, 9.911, 18.859], [7.999, 8.159, 22.509], [4.497, 8.156, 22.507], [7.996, 4.347, 20.982], [2.87, 10.268, 16.566], [8.056, 8.629, 17.018], [6.263, 0.534, 18.318], [7.749, 7.004, 18.118], [2.748, 3.227, 20.687], [4.496, 2.906, 22.507], [6.059, 5.792, 18.419], [7.993, 0.468, 22.457], [9.736, 0.508, 20.497], [4.714, 4.867, 15.051], [4.576, 4.458, 18.854], [1.0, 2.906, 22.506], [2.743, 0.503, 20.496], [1.025, 3.37, 17.178], [8.015, 4.558, 18.851], [0.901, 9.376, 14.886], [4.37, 3.543, 17.046], [1.062, 1.873, 18.662], [2.737, 4.775, 16.842], [7.759, 3.578, 14.804], [0.998, 9.594, 20.98], [9.746, 8.482, 20.693], [6.243, 0.507, 20.497], [0.994, 0.465, 22.449], [4.498, 4.345, 20.98], [2.744, 5.753, 20.495], [7.497, 8.947, 14.977], [4.673, 1.821, 18.214], [6.248, 7.007, 22.081], [6.242, 5.756, 20.495], [7.943, 3.114, 17.253], [7.942, 1.797, 18.766], [0.618, 4.674, 18.659], [4.498, 0.464, 22.452], [1.898, 5.908, 14.348], [6.249, 8.48, 20.693], [6.111, 9.254, 17.241], [9.735, 5.757, 20.496], [6.528, 1.879, 14.402], [9.764, 0.775, 18.398], [9.747, 3.232, 20.693], [2.748, 1.758, 22.08], [1.05, 8.898, 16.806], [4.497, 5.714, 22.451], [5.787, 2.288, 12.544], [8.128, 9.782, 18.737], [9.284, 4.773, 16.579], [0.909, 3.544, 15.23], [6.039, 5.749, 13.752], [3.509, 0.981, 15.196], [10.12, 7.518, 17.245], [6.279, 4.23, 17.009], [7.976, 0.76, 13.731], [1.037, 9.846, 18.629], [5.099, 6.712, 16.838], [4.445, 8.247, 17.764], [9.685, 10.23, 14.125], [5.212, 10.464, 14.617], [5.126, 7.677, 14.491], [1.418, 3.75, 12.77]]}, "run_times": ["melt and quench of 2 cells with the learned potential PET-MAD, 64 runs (157 atoms): 2,881 to 5,072 s each on 4 vCPUs (AMD EPYC, Intel Xeon).", "r²SCAN relaxation, 128 runs (157 atoms): 194 to 1,286 s each on 16 vCPUs (AMD EPYC, Intel Xeon).", "HSE06 single point, 4 runs (157 atoms): 409 to 692 s each on 16 vCPUs (AMD EPYC)."]}